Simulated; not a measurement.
{"formula": "C18H36N8O8S2", "space_group": "P-1", "property": "spin–orbit splittings at the band edges", "method": {"name": "r²SCAN with spin–orbit coupling", "program": "dft", "known_error": "In our tests on 11 semiconductors with no atom heavier than tellurium, r²SCAN's split-off energies were typically 5% under the measured ones (in Carrier and Wei, arXiv:cond-mat/0403409), while its gaps are usually too narrow, and its spin splittings have had only one test against measurement (Sakano et al., arXiv:1205.3005)."}, "notes": ["The bands, and so the gap, were made self-consistent with spin–orbit coupling, with no atom moved.", "The crystal has an inversion, which with time reversal keeps every level twofold, so no band's spins are split.", "Coordinates of k are in the reciprocal axes of the conventional cell.", "The remaining notes are on the crystal's structure and ground state.", "The gap in r²SCAN+rVV10 is typically 20 to 30% too narrow, by our tests."], "values": {"r²SCAN_gap_without_the_coupling_eV": 3.57, "r²SCAN_gap_with_the_coupling_eV": 3.57, "valence_top_at": "Γ", "conduction_bottom_at": "zone-boundary point k = (0.5, 0.5, 0)", "valence_spin_splitting_meV": 0, "valence_spin_splitting_coefficient_α_eV_Å": 0, "conduction_spin_splitting_meV": 0, "conduction_spin_splitting_coefficient_α_eV_Å": 0}, "structure": {"cell": {"a": 5.275, "b": 10.332, "c": 11.717, "alpha": 73.23, "beta": 87.79, "gamma": 88.4}, "sites": [["C", "2i", 0.0232, 0.748, 0.0717], ["C", "2i", 0.0699, 0.5961, 0.1115], ["C", "2i", 0.0969, 0.737, 0.4026], ["C", "2i", 0.129, 0.626, 0.7653], ["C", "2i", 0.161, 0.4738, 0.818], ["C", "2i", 0.2272, 0.8305, 0.9917], ["C", "2i", 0.298, 0.9391, 0.2607], ["C", "2i", 0.346, 0.8342, 0.6269], ["C", "2i", 0.3642, 0.6858, 0.6919], ["H", "1a", 0, 0, 0], ["H", "1f", 0.5, 0, 0.5], ["H", "2i", -0.0024, 0.786, 0.1497], ["H", "2i", -0.0189, 0.9363, 0.3626], ["H", "2i", 0.0361, 0.3519, 0.2914], ["H", "2i", 0.113, 0.5597, 0.034], ["H", "2i", 0.0937, 0.6738, 0.8367], ["H", "2i", 0.1097, 0.1144, 0.2475], ["H", "2i", 0.1563, 0.2277, 0.9749], ["H", "2i", 0.1436, 0.3905, 0.4849], ["H", "2i", 0.2052, 0.4296, 0.7447], ["H", "2i", 0.237, 0.5728, 0.1666], ["H", "2i", 0.236, 0.2206, 0.5126], ["H", "2i", 0.3261, 0.4518, 0.8752], ["H", "2i", 0.3881, 0.1261, 0.1518], ["H", "2i", 0.4137, 0.6319, 0.626], ["H", "2i", 0.3914, 0.0696, 0.8436], ["H", "2i", 0.5041, 0.7735, 0.2586], ["H", "2i", 0.4728, 0.3277, 0.25], ["O", "2i", 0.1777, 0.9077, 0.6534], ["O", "2i", 0.1939, 0.9612, 0.9615], ["O", "2i", 0.4136, 0.7765, 0.9562], ["O", "2i", 0.4834, 0.1208, 0.4564], ["N", "2i", 0.1069, 0.2914, 0.5254], ["N", "2i", 0.1199, 0.8726, 0.3439], ["N", "2i", 0.264, 0.0709, 0.2173], ["N", "2i", 0.4922, 0.8761, 0.2246], ["S", "2i", 0.303, 0.6141, 0.3892]], "relaxed_in": "r²SCAN+rVV10", "starting_structure": "a measured one from the Crystallography Open Database"}, "ground_state": {"method": "r²SCAN+rVV10", "program": "dft", "energy_above_hull_meV_per_atom": 99, "magnetic_order": "none"}, "notes_on_the_results": {"notes": ["Without the coupling, neither edge is a threefold level that lies clear of the other bands, so no split-off energy is given.", "The remaining notes are on the crystal's structure and ground state.", "Its volume ends 7% smaller than in the measured structure from which it began. The calculation leaves out thermal and zero-point expansion."]}, "run_times": {"this_property": ["r²SCAN single point, 2 runs (72 atoms): 9 s (16 k-points) and 26 s (72 k-points) on 16 vCPUs (AMD EPYC).", "r²SCAN single point with band energies, 3 runs (72 atoms, 16 k-points): from 12 s (bands at 15 k-points) to 28 s (bands at 86 k-points) on 16 vCPUs (AMD EPYC), summing to 66 s.", "r²SCAN+SOC single point with band energies (72 atoms, 16 k-points, with a search for the band edges over many further k-points): 47 s on 16 vCPUs (AMD EPYC).", "Together these used 39 vCPU-minutes."]}}